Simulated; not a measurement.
{"material": "amorphous SiO₂/largely crystalline HfO₂ with an oxide layer of 75% Ta and 25% Ce", "family": "dipole layers between amorphous silica and largely crystalline hafnia", "design": {"dopant": "Ce", "codopant": "Ta", "share": 75}, "added_cations_1e14_per_cm2": {"Ce": 1.81, "Ta": 5.44}, "method": "Learned potentials made this structure. NEP89 quenched the two films, and PET-MAD relaxed them, and then, with every mass set to 25 u, melted the middle of the stack at 5000 K, held it at 3200 K for 4.5 ps, cooled it to 1400 K in 9 ps and then to 100 K, and relaxed it. r²SCAN at 500 eV (PAW, Γ point, dipole correction) then relaxed it for up to 12 steps, towards 0.12 eV/Å. Atoms tagged 0 stayed where the potentials put them, and those tagged 2 moved as one body. The undoped stacks' and crystalline oxides' values were calculated beforehand in the DFT code, with the same PAW files. A threshold shift is the vacuum step of a blank, which is the same stack with a layer of HfO₂, less this stack's.", "check_against_measurements": "This method missed its check: for six elements, differences between mean shifts were 0.32 V off, where 0.25 was allowed and predicting no change gives 0.44. That supports a large change's direction, and not its size. The other quantities are unchecked. No measured shift was compared for Ce.", "limits": "There is no silicon channel, gate metal or fixed charge, and the layer was put at the interface by hand. The potentials have no explicit long-range electrostatics. PET-MAD's energies favour large dipoles more than r²SCAN's do, so it probably exaggerates differences between layers. The slab's free faces can set its gap. The melt's height is fixed by an assumed volume for each oxide, which the added thickness mostly repeats.", "note": "This is one small glass. Its step scatters from glass to glass by 0.6 to 1.2 V, depending on the layer, so only the mean of many is a prediction. A state's shares are as the DFT code divides it among the atoms, and another division would give other shares.", "zero_of_the_shifts": "The blank only adds HfO₂ to HfO₂, which should shift nothing, yet its vacuum step lies 0.26 ± 0.05 V from that of the stack with no layer, for an unknown cause. So the zero of these shifts is unsure by about that much, and those from the blank were mostly more negative than the measured ones.", "threshold_shift_of_all_cells_V": {"mean": -0.377, "standard_error": 0.063, "cells": 125, "mean_from_the_stack_with_no_layer": -0.113}, "r2SCAN": {"vacuum_step_hafnia_less_silica_eV": -0.519, "slab_gap_eV": 1.906, "highest_filled_state_shares": {"O": 0.95, "Si": 0.02, "Hf": 0.02, "Ta": 0.01, "Ce": 0.0}, "lowest_empty_state_shares": {"O": 0.05, "Si": 0.0, "Hf": 0.0, "Ta": 0.0, "Ce": 0.95}, "threshold_shift_V": -0.028, "largest_force_left_eV_per_angstrom": 0.09, "dopants": {"Ce": {"effective_coordination_number": 4.58, "oxygen_bond_angstrom": 2.197, "share_of_its_oxygens_on_Si": 0.2, "share_of_its_oxygens_on_Hf": 0.3}, "Ta": {"effective_coordination_number": 4.93, "oxygen_bond_angstrom": 1.948, "share_of_its_oxygens_on_Si": 0.15, "share_of_its_oxygens_on_Hf": 0.5}}, "Si_O_Si_bridges": 43, "oxygens_on_one_Si": 9, "O_O_bonds": 0}, "structure_from_the_learned_potentials": {"cell_angstrom": [10.5, 10.5, 30.0], "elements": "O O Si Si O O O O O Si O O O Si Si Si O O Si O Si O O Si O Si O Si O O O O O O O Si Si O Si O Si Si Si O O O Si Si O Si O O O O Si O O Si O O O O O O Si O O O O O Si O Hf O O O O Hf Hf Hf O O O O O Hf O Hf O Hf O O O O Hf Hf O O Hf O O O Hf Hf Hf O O O O Hf O O Hf O O Hf Hf O O O O O O O O Hf O Hf O O O O Hf O O O Hf Hf O Hf O O Hf O O O O O O O O Ta O Ce Ta O Ta O O O Ta O Ta Ce O O O Ta O O O", "tags": "010111000101001111101011001110110110000000100001010000011011101101010011221212221111212121112222121211121222112221121122122111121112122122211212111111111111111111111111111", "positions_angstrom": [[4.548, 9.423, 6.505], [9.784, 3.347, 9.779], [1.286, 8.733, 9.114], [0.835, 2.443, 10.051], [6.104, 5.139, 13.652], [4.073, 2.696, 11.06], [8.358, 1.677, 8.675], [8.595, 7.397, 7.968], [8.01, 4.345, 7.78], [4.392, 6.412, 10.507], [7.079, 8.586, 6.015], [1.232, 1.4, 11.23], [4.397, 6.359, 8.892], [4.321, 5.8, 7.395], [4.355, 9.405, 11.277], [3.617, 5.382, 17.002], [8.462, 8.301, 10.387], [0.068, 4.394, 11.99], [9.331, 4.608, 11.071], [0.946, 1.65, 8.657], [9.325, 7.274, 9.423], [2.76, 8.645, 8.426], [6.062, 1.5, 9.939], [6.836, 5.711, 12.33], [8.089, 6.135, 5.789], [7.242, 4.876, 6.436], [5.972, 9.23, 11.54], [4.436, 1.621, 9.922], [2.869, 3.969, 17.024], [6.336, 0.711, 5.533], [4.05, 0.054, 10.152], [3.895, 7.903, 10.914], [6.229, 2.314, 7.572], [5.988, 3.188, 15.594], [3.387, 5.364, 11.162], [0.662, 1.818, 7.046], [0.393, 9.435, 6.439], [3.767, 2.085, 8.507], [6.037, 2.273, 5.975], [2.039, 2.406, 6.47], [8.977, 3.139, 8.244], [6.831, 1.205, 8.573], [1.575, 10.381, 11.822], [0.237, 0.528, 6.14], [6.647, 10.227, 7.952], [4.456, 2.57, 5.834], [3.451, 2.866, 7.089], [7.528, 8.611, 11.74], [1.895, 8.942, 5.997], [2.939, 3.843, 11.389], [9.952, 2.892, 6.961], [6.951, 3.549, 5.463], [3.434, 4.455, 7.372], [9.718, 8.455, 5.846], [8.378, 7.651, 6.381], [7.899, 4.564, 11.825], [1.864, 3.645, 10.153], [3.227, 8.516, 6.852], [0.652, 10.175, 13.121], [0.172, 3.786, 16.787], [7.482, 5.381, 15.876], [3.613, 6.975, 6.525], [2.449, 3.635, 12.888], [5.847, 6.01, 11.071], [6.135, 9.835, 6.454], [9.138, 5.787, 10.002], [0.512, 7.299, 9.29], [4.845, 5.516, 15.967], [0.296, 9.447, 8.052], [5.799, 5.492, 6.829], [6.11, 4.792, 15.26], [1.305, 9.433, 10.548], [1.528, 0.154, 23.007], [5.363, 8.908, 22.528], [9.168, 7.196, 20.388], [0.159, 0.157, 24.48], [1.392, 5.414, 19.062], [9.365, 1.903, 24.107], [1.527, 7.154, 23.006], [9.365, 8.902, 24.11], [5.95, 0.198, 16.837], [6.633, 5.439, 18.935], [3.975, 10.45, 20.247], [8.419, 0.613, 17.196], [5.408, 7.157, 24.486], [2.624, 7.096, 19.105], [8.22, 0.153, 24.536], [5.174, 5.374, 20.422], [2.64, 1.904, 22.724], [10.386, 5.481, 20.372], [1.285, 3.573, 20.855], [6.753, 7.705, 17.318], [0.16, 7.156, 24.481], [8.219, 3.654, 24.534], [4.112, 8.902, 24.111], [6.776, 7.154, 23.012], [9.251, 8.795, 18.483], [0.112, 5.409, 22.523], [2.425, 0.266, 18.778], [7.888, 1.904, 22.724], [0.666, 0.039, 17.275], [3.695, 1.917, 18.825], [7.835, 3.693, 19.188], [1.527, 3.654, 23.006], [5.155, 8.837, 20.45], [8.219, 7.153, 24.537], [5.408, 0.156, 24.485], [7.888, 5.405, 22.723], [9.139, 2.002, 19.049], [5.094, 1.854, 20.33], [7.89, 8.903, 22.724], [5.408, 3.656, 24.486], [4.112, 5.403, 24.112], [6.856, 8.98, 19.326], [9.238, 3.811, 20.647], [4.112, 1.902, 24.113], [7.865, 0.228, 19.192], [4.003, 3.672, 20.58], [0.113, 8.908, 22.524], [5.362, 5.408, 22.529], [6.555, 7.066, 20.767], [0.159, 3.655, 24.479], [2.967, 3.654, 24.534], [6.57, 1.959, 18.845], [1.18, 2.042, 18.731], [0.013, 1.945, 20.501], [6.52, 3.648, 20.83], [6.777, 0.153, 23.013], [6.474, 0.305, 20.883], [2.308, 1.483, 14.739], [1.194, 7.172, 20.892], [2.968, 0.153, 24.535], [10.143, 1.875, 17.172], [0.112, 1.908, 22.522], [2.641, 8.904, 22.72], [1.277, 0.243, 20.748], [9.364, 5.404, 24.108], [6.776, 3.654, 23.012], [5.361, 1.909, 22.528], [2.591, 3.641, 19.039], [1.539, 8.803, 18.973], [2.966, 7.153, 24.534], [10.473, 8.865, 20.327], [2.64, 5.404, 22.722], [2.772, 6.74, 17.08], [4.026, 5.345, 18.678], [3.958, 7.072, 20.714], [3.46, 10.1, 17.194], [9.271, 0.045, 20.584], [8.307, 9.765, 12.539], [3.147, 9.971, 12.351], [7.653, 7.147, 18.97], [4.58, 8.708, 15.277], [2.578, 10.124, 15.063], [9.265, 0.418, 13.752], [1.305, 8.549, 15.655], [7.016, 1.69, 16.262], [9.88, 6.905, 16.581], [4.394, 8.25, 18.604], [9.591, 1.926, 12.767], [5.194, 8.954, 16.944], [7.486, 7.198, 12.567], [10.237, 8.822, 16.613], [0.62, 3.234, 13.903], [9.257, 9.445, 15.222], [7.577, 1.118, 14.623], [9.009, 5.434, 18.568], [9.328, 5.1, 16.345], [10.149, 1.532, 15.18], [9.83, 4.842, 14.585], [8.23, 3.163, 17.006]]}, "structure_after_r2SCAN": {"cell_angstrom": [10.5, 10.5, 30.0], "elements": "O O Si Si O O O O O Si O O O Si Si Si O O Si O Si O O Si O Si O Si O O O O O O O Si Si O Si O Si Si Si O O O Si Si O Si O O O O Si O O Si O O O O O O Si O O O O O Si O Hf O O O O Hf Hf Hf O O O O O Hf O Hf O Hf O O O O Hf Hf O O Hf O O O Hf Hf Hf O O O O Hf O O Hf O O Hf Hf O O O O O O O O Hf O Hf O O O O Hf O O O Hf Hf O Hf O O Hf O O O O O O O O Ta O Ce Ta O Ta O O O Ta O Ta Ce O O O Ta O O O", "tags": "010111000101001111101011001110110110000000100001010000011011101101010011221212221111212121112222121211121222112221121122122111121112122122211212111111111111111111111111111", "positions_angstrom": [[4.548, 9.423, 6.505], [9.81, 3.357, 9.752], [1.286, 8.733, 9.114], [0.866, 2.482, 10.036], [6.073, 5.157, 13.502], [4.098, 2.694, 11.045], [8.358, 1.677, 8.675], [8.595, 7.397, 7.968], [8.01, 4.345, 7.78], [4.436, 6.435, 10.494], [7.079, 8.586, 6.015], [1.341, 1.438, 11.179], [4.397, 6.359, 8.892], [4.321, 5.8, 7.395], [4.369, 9.412, 11.25], [3.598, 5.468, 16.789], [8.471, 8.31, 10.351], [0.152, 4.444, 11.904], [9.378, 4.624, 11.04], [0.946, 1.65, 8.657], [9.331, 7.276, 9.413], [2.76, 8.645, 8.426], [6.074, 1.512, 9.938], [6.885, 5.751, 12.247], [8.089, 6.135, 5.789], [7.242, 4.876, 6.436], [5.982, 9.227, 11.498], [4.448, 1.62, 9.912], [2.872, 4.047, 16.8], [6.336, 0.711, 5.533], [4.073, 0.048, 10.111], [3.9, 7.91, 10.906], [6.229, 2.314, 7.572], [5.958, 3.265, 15.473], [3.472, 5.368, 11.158], [0.662, 1.818, 7.046], [0.393, 9.435, 6.439], [3.767, 2.085, 8.507], [6.037, 2.273, 5.975], [2.039, 2.406, 6.47], [8.977, 3.139, 8.244], [6.831, 1.205, 8.573], [1.599, 10.423, 11.78], [0.237, 0.528, 6.14], [6.647, 10.227, 7.952], [4.456, 2.57, 5.834], [3.451, 2.866, 7.089], [7.542, 8.632, 11.695], [1.895, 8.942, 5.997], [2.982, 3.86, 11.352], [9.952, 2.892, 6.961], [6.951, 3.549, 5.463], [3.434, 4.455, 7.372], [9.718, 8.455, 5.846], [8.378, 7.651, 6.381], [7.944, 4.585, 11.786], [1.914, 3.674, 10.102], [3.227, 8.516, 6.852], [0.658, 10.256, 13.059], [0.2, 3.853, 16.449], [7.459, 5.453, 15.699], [3.613, 6.975, 6.525], [2.513, 3.68, 12.854], [5.932, 6.079, 10.968], [6.135, 9.835, 6.454], [9.148, 5.784, 9.958], [0.512, 7.299, 9.29], [4.835, 5.625, 15.774], [0.296, 9.447, 8.052], [5.799, 5.492, 6.829], [6.085, 4.853, 15.108], [1.306, 9.45, 10.533], [1.586, 0.229, 22.763], [5.421, 8.983, 22.284], [9.217, 7.288, 20.115], [0.217, 0.233, 24.236], [1.412, 5.478, 18.834], [9.423, 1.979, 23.863], [1.585, 7.229, 22.762], [9.423, 8.978, 23.866], [5.998, 0.216, 16.593], [6.642, 5.504, 18.684], [4.04, 10.517, 19.987], [8.459, 0.717, 16.978], [5.466, 7.232, 24.242], [2.647, 7.172, 18.888], [8.278, 0.229, 24.291], [5.204, 5.443, 20.188], [2.698, 1.979, 22.479], [10.422, 5.561, 20.142], [1.342, 3.65, 20.622], [6.81, 7.779, 17.093], [0.218, 7.232, 24.236], [8.277, 3.73, 24.29], [4.17, 8.978, 23.867], [6.834, 7.229, 22.768], [9.301, 8.994, 18.291], [0.17, 5.485, 22.278], [2.453, 0.355, 18.549], [7.946, 1.98, 22.48], [0.735, 0.146, 17.029], [3.727, 1.993, 18.596], [7.884, 3.763, 18.959], [1.585, 3.729, 22.762], [5.185, 8.897, 20.212], [8.277, 7.228, 24.292], [5.466, 0.231, 24.24], [7.946, 5.48, 22.479], [9.16, 2.064, 18.845], [5.157, 1.928, 20.069], [7.948, 8.979, 22.48], [5.466, 3.731, 24.242], [4.17, 5.479, 23.868], [6.892, 9.031, 19.122], [9.29, 3.88, 20.421], [4.17, 1.978, 23.869], [7.946, 0.257, 18.972], [4.056, 3.744, 20.35], [0.171, 8.984, 22.279], [5.42, 5.484, 22.284], [6.606, 7.116, 20.527], [0.217, 3.731, 24.234], [3.025, 3.73, 24.29], [6.593, 2.035, 18.531], [1.204, 2.147, 18.497], [0.053, 2.031, 20.271], [6.57, 3.703, 20.575], [6.835, 0.228, 22.768], [6.546, 0.408, 20.624], [2.254, 1.62, 14.65], [1.237, 7.25, 20.645], [3.026, 0.229, 24.29], [10.179, 1.962, 16.969], [0.17, 1.984, 22.277], [2.699, 8.98, 22.476], [1.342, 0.326, 20.496], [9.422, 5.479, 23.864], [6.834, 3.73, 22.768], [5.419, 1.985, 22.284], [2.633, 3.715, 18.825], [1.578, 8.887, 18.735], [3.024, 7.229, 24.289], [10.526, 8.957, 20.098], [2.698, 5.48, 22.478], [2.744, 6.816, 16.87], [4.035, 5.428, 18.454], [3.997, 7.139, 20.501], [3.518, 10.158, 16.996], [9.331, 0.132, 20.392], [8.298, 9.833, 12.428], [3.167, 10.007, 12.31], [7.667, 7.19, 18.744], [4.581, 8.754, 15.058], [2.589, 10.223, 14.923], [9.239, 0.55, 13.584], [1.305, 8.612, 15.453], [7.012, 1.78, 16.131], [9.823, 7.005, 16.415], [4.444, 8.271, 18.377], [9.62, 1.996, 12.544], [5.222, 8.99, 16.712], [7.53, 7.228, 12.536], [10.253, 8.905, 16.4], [0.687, 3.32, 13.87], [9.267, 9.537, 15.032], [7.578, 1.258, 14.458], [9.038, 5.483, 18.363], [9.312, 5.188, 16.112], [10.143, 1.622, 14.992], [9.777, 4.98, 14.357], [8.284, 3.266, 16.804]]}, "run_times": ["melt and quench of 2 cells with the learned potential PET-MAD, 64 runs (171 atoms): 2,213 to 5,624 s each on 4 vCPUs (AMD EPYC, Intel Xeon).", "r²SCAN relaxation, 128 runs (171 atoms): 453 to 12,162 s each on 16 vCPUs (AMD EPYC, Intel Xeon).", "HSE06 single point, 4 runs (171 atoms): 829 to 1,451 s each on 16 vCPUs (Intel Xeon)."]}